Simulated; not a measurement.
{"formula": "Rb2Al2Sb3", "space_group": "C2/m", "property": "plasma frequency and Fermi velocity", "method": {"name": "r²SCAN+rVV10", "program": "The DFT code and BoltzTraP2 26.3.1", "known_error": "In our tests on 28 metals, its plasma frequencies missed the measured ones by 13% in the median and were mostly too high, most of all in the magnets Fe and FeSn, at 1.7 and 2.6 times the measured."}, "notes": ["BoltzTraP2 interpolated the bands from 6742 irreducible k-points. The sums over the Fermi surface are at 300 K, without spin–orbit coupling. The plasma frequency is Drude's, unscreened. All electrons are taken to have one mean free path λ, which isn't calculated. Correlations that make electrons heavier are left out."], "caution": "Some of these results are doubtful; see the notes after them.", "values": {"plasma_frequency_eV": 1.81, "rms_fermi_velocity_1e5_m_per_s": 4.58, "resistivity_times_mean_free_path_1e-16_ohm_m2": 73.1, "lowest_plasma_frequency_eV": 0.23, "highest_plasma_frequency_eV": 3.06, "resistivity_times_mean_free_path_along_best_axis_1e-16_ohm_m2": 26.0, "resistivity_times_mean_free_path_along_worst_axis_1e-16_ohm_m2": null}, "structure": {"cell": {"a": 19.373, "b": 4.554, "c": 13.073, "beta": 124.67}, "sites": [["Rb", "4i", 0.1254, 0, 0.4792], ["Rb", "4i", 0.235, 0, 0.8454], ["Al", "4i", 0.0772, 0, 0.1362], ["Al", "4i", 0.4794, 0, 0.2089], ["Sb", "4i", 0.0894, 0, 0.9376], ["Sb", "4i", 0.3605, 0, 0.7265], ["Sb", "4i", 0.4357, 0, 0.3709]], "relaxed_in": "r²SCAN+rVV10", "starting_structure": "a calculated one from the Alexandria database"}, "ground_state": {"method": "r²SCAN+rVV10", "program": "dft", "energy_above_hull_meV_per_atom": 56, "magnetic_order": "none"}, "notes_on_the_results": {"notes": ["The plasma frequency is 3.06 eV along b, 0.66 at 4° from c and 0.23 at 4° from the normal to the bc plane, with a root mean square of 1.81. On their own k-mesh, these sums have 0.20 states per eV and atom at the Fermi level.", "The resistivity times λ is 26.0 × 10⁻¹⁶ Ω m² along b, 429 at 4° from c and 3100 at 4° from the normal to the bc plane, with a harmonic mean of 73.1. A product of over 999 isn't given as a value, since it is only rough, and the k-mesh's noise can make it far too low.", "Its free electrons move almost only along one direction. Such a metal often opens a gap by a Peierls distortion, which needs a larger cell or less symmetry than the relaxation allows."]}, "run_times": {"this_property": ["r²SCAN+rVV10 single point with band energies, 15 runs (14 atoms, 108 k-points): from 16 s (bands at 320 k-points) to 3.5 min (bands at 1,686 k-points) on 16 vCPUs, summing to 20 min.", "BoltzTraP2, band interpolation and Boltzmann transport, 5 runs (14 atoms, 4 bands): from 2 s (53 irreducible k-points) to 31 s (2,431 irreducible k-points) on 4 vCPUs (AMD EPYC), summing to 43 s.", "BoltzTraP2, band interpolation and Boltzmann transport (14 atoms, 4 bands, 6,742 irreducible k-points): 2.1 min on 32 vCPUs (Intel Xeon).", "Together these used 6.4 vCPU-hours."]}}